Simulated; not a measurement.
{"formula": "Ba2CoMoO6", "space_group": "Fm-3m", "property": "phonon spectrum", "method": {"name": "harmonic phonons by finite displacements in r²SCAN+U", "program": "The DFT code for the forces and phonopy 4.13 for the interpolation, with our own scripts for the force constants and sums", "known_error": "In our tests of r²SCAN on magnetic insulators, mostly with a U, the highest optical frequency at Γ, without any longitudinal shift, was typically 1% from the measured one and at worst 35% (17 crystals), and the entropy, which lacks the spins' part, up to 22% too low (4)."}, "notes": ["The force constants are from frozen waves at 6 distinct wavevectors, on a superlattice that is at least 11 Å across.", "Its magnetic state has less symmetry than its space group, as has any distortion that comes with it, which can split modes, and where it makes two kinds of one named point, the softer is listed.", "The LO–TO splitting is from Born charges and ε∞ found by perturbation theory with PBEsol+U, on the crystal as relaxed in PBEsol+U, with a U of 3.32 eV on Co and 4.38 eV on Mo, so the longitudinal modes and the highest frequency are less sure than the rest.", "The sums over the modes are given whether or not the crystal survives to each temperature, and leave out anharmonicity, thermal expansion and the spins' part.", "An instability between the calculated wavevectors could be missed, as could a weak one to a uniform strain.", "The Debye temperature is that of a Debye spectrum with the same mean frequency, and can lie far from the usual one, which rests on the sound waves.", "The dispersion's lines are in the reciprocal axes of the conventional cell, and run from Γ up to the wave that doubles the primitive cell. A point with * is interpolated, which is least sure for the lowest branches, and can make a real mode imaginary. At ζ = 0 the longitudinal modes have their shift for that direction. The moments make some equivalent directions unlike. Each line is only one of those, and its indices don't say which.", "The remaining notes are on the crystal's structure and ground state.", "In our tests on oxides, the gap in r²SCAN with a U missed measured ones by 0.5 eV on average, and was about as often too wide as too narrow.", "r²SCAN+U can choose the wrong magnetic order, or give one to a crystal that really has none."], "caution": "Some of these results are doubtful; see the notes after them.", "values": {"has_imaginary_modes": false, "highest_frequency_cm-1": 774, "optical_frequencies_at_gamma_cm-1": [120, 120, 121, 136, 137, 137, 140, 140, 142, 190, 216, 216, 262, 263, 275, 343, 343, 344, 427, 427, 431, 501, 501, 554, 555, 555, 773], "frequencies_at_zone_boundary_cm-1": {"L": [81, 82, 94, 99, 100, 116, 151, 154, 176, 177, 188, 204, 212, 222, 234, 235, 298, 300, 341, 349, 412, 413, 446, 459, 468, 469, 560, 563, 721, 758], "X": [90, 91, 94, 94, 96, 140, 143, 144, 158, 161, 203, 207, 209, 244, 245, 278, 280, 301, 385, 387, 393, 395, 444, 463, 492, 541, 542, 568, 671, 750]}, "dispersion_cm-1": {"(ζ, 0, 0)": {"ζ = 0": [0, 0, 0, 120, 120, 121, 136, 137, 137, 140, 142, 152, 198, 216, 257, 262, 263, 275, 343, 344, 427, 427, 431, 436, 501, 501, 555, 555, 681, 773], "ζ = 1/2*": [67, 72, 105, 106, 109, 111, 141, 142, 148, 171, 183, 184, 207, 220, 225, 274, 275, 287, 353, 354, 420, 420, 439, 446, 496, 513, 549, 549, 683, 771], "ζ = 1": [90, 91, 94, 94, 96, 140, 143, 144, 158, 161, 203, 207, 209, 244, 245, 278, 280, 301, 385, 387, 393, 395, 444, 463, 492, 541, 542, 568, 671, 750]}, "(ζ, ζ, 0)": {"ζ = 0": [0, 0, 0, 120, 120, 121, 136, 137, 137, 140, 143, 152, 190, 216, 259, 262, 263, 275, 343, 344, 427, 427, 431, 436, 501, 501, 554, 555, 683, 773], "ζ = 1/2*": [67, 82, 94, 105, 111, 121, 149, 157, 176, 179, 188, 190, 211, 220, 230, 262, 286, 309, 342, 362, 406, 417, 448, 452, 467, 503, 546, 567, 702, 762], "ζ = 1": [90, 91, 94, 94, 96, 140, 143, 144, 158, 161, 203, 207, 209, 244, 245, 278, 280, 301, 385, 387, 393, 395, 444, 463, 492, 541, 542, 568, 671, 750]}, "(ζ, ζ, ζ)": {"ζ = 0": [0, 0, 0, 120, 120, 121, 136, 137, 137, 140, 142, 152, 192, 216, 258, 262, 263, 275, 343, 343, 427, 427, 431, 436, 501, 501, 555, 555, 682, 773], "ζ = 1/4*": [51, 52, 100, 108, 113, 114, 145, 147, 153, 160, 163, 164, 203, 221, 248, 252, 283, 288, 340, 342, 422, 424, 436, 448, 484, 486, 557, 559, 698, 770], "ζ = 1/2": [81, 82, 94, 99, 100, 116, 151, 154, 176, 177, 188, 204, 212, 222, 234, 235, 298, 300, 341, 349, 412, 413, 446, 459, 468, 469, 560, 563, 721, 758]}}, "density_of_states": {"bin_width_cm-1": 40, "percent_of_modes": [0, 3, 16, 8, 12, 11, 4, 6, 4, 4, 6, 9, 3, 5, 3, 0, 0, 3, 2, 1]}, "mean_frequency_cm-1": 304, "mean_frequency_by_element_cm-1": {"Ba": 109, "Co": 192, "Mo": 270, "O": 393}, "debye_temperature_of_the_mean_frequency_K": 582, "widest_gap_cm-1": 100, "branch_groups": [{"branches": 18, "range_cm-1": [0, 310], "kinetic_energy_percent": {"O": 41, "Ba": 33, "Co": 16}}, {"branches": 10, "range_cm-1": [336, 571], "kinetic_energy_percent": {"O": 87, "Mo": 12}}, {"branches": 1, "range_cm-1": [671, 722], "kinetic_energy_percent": {"O": 91}}, {"branches": 1, "range_cm-1": [747, 774], "kinetic_energy_percent": {"O": 99}}], "zero_point_energy_meV_per_atom": 56.4, "vibrational_free_energy_meV_per_atom": {"50 K": 56, "100 K": 54, "200 K": 43, "298 K": 23, "600 K": -76, "1000 K": -263}, "vibrational_entropy_J_per_K_mol_atoms": {"50 K": 1.7, "100 K": 6.3, "200 K": 15.6, "298 K": 23.1, "600 K": 38.6, "1000 K": 50.9}, "isochoric_heat_capacity_J_per_K_mol_atoms": {"50 K": 3.9, "100 K": 9.8, "200 K": 17.0, "298 K": 20.3, "600 K": 23.5, "1000 K": 24.4}, "isochoric_specific_heat_at_298_K_J_per_g_K": 0.387, "mean_on_site_force_constant_N_per_m": {"Ba": 112, "Co": 139, "Mo": 534, "O": 173}, "rms_displacement_along_one_axis_at_298_K_Å": {"Ba": 0.077, "Co": 0.07, "Mo": 0.058, "O": 0.085}, "rms_displacement_along_one_axis_at_0_K_Å": {"Ba": 0.035, "Co": 0.04, "Mo": 0.03, "O": 0.058}}, "structure": {"cell": {"a": 8.104}, "sites": [["Ba", "8c", 0.25, 0.25, 0.25], ["Co", "4a", 0, 0, 0], ["Mo", "4b", 0.5, 0.5, 0.5], ["O", "24e", 0.2623, 0, 0]], "relaxed_in": "r²SCAN+U (U = 2.3 eV on Co and 2.7 eV on Mo)", "starting_structure": "a measured one from the Crystallography Open Database"}, "ground_state": {"method": "r²SCAN+U", "program": "dft", "energy_above_hull_meV_per_atom": 0, "magnetic_order": "antiferromagnetic"}, "notes_on_the_results": {"notes": ["The optical frequencies at Γ are without the shift of the longitudinal modes, which takes none above the highest.", "The zone's boundary is listed only where a wave doubles the cell. The softest mode there has 76% of its kinetic energy on Ba and 16% on Mo, and moves the atoms mostly across the wavevector. Ba moves furthest.", "The forces are those of its calculated antiferromagnetic order at 0 K.", "Its d or f orbitals are ordered, and how its modes split depends on which of their states the search found."]}, "run_times": {"this_property": ["r²SCAN+U single point, 85 runs (spin-polarised): from 36 s (20 atoms, 96 k-points) to 2.4 min (40 atoms, 48 k-points) on 16 vCPUs (AMD EPYC), summing to 2.0 h.", "PBEsol+U single point, 4 runs (20 atoms, spin-polarised): from 11 s (24 k-points, light settings) to 22 s (32 k-points) on 4 vCPUs (AMD EPYC), summing to 68 s.", "PBEsol+U search for the lowest filling of the orbitals, 2 runs (20 atoms, 15 k-points, spin-polarised, light settings): 5 to 76 s each on 4 vCPUs (AMD EPYC).", "PBEsol+U relaxation, 2 runs (20 atoms, spin-polarised): 14 s (32 k-points, 7 steps) and 20 s (160 k-points, 2 steps) on 16 vCPUs (AMD EPYC).", "PBEsol+U single point with band energies, 3 runs (20 atoms, 160 k-points, spin-polarised): from 14 s (bands at 17 k-points) to 29 s (bands at 91 k-points) on 16 vCPUs (AMD EPYC), summing to 68 s.", "PBEsol+U DFPT permittivity and Born charges with their ground state (20 atoms, 64 k-points, 128-point k-mesh for the field's response in a reduced basis, spin-polarised): 3.5 min on 16 vCPUs (AMD EPYC).", "phonopy, phonon spectrum and thermal properties from given force constants (10 atoms): 3 s on 4 vCPUs (Intel Xeon).", "phonopy, phonon density of states from given force constants (10 atoms): 2 s on 4 vCPUs (Intel Xeon).", "phonopy, phonon dispersion from given force constants (10 atoms): 1 s on 4 vCPUs (Intel Xeon).", "Together these used 34 vCPU-hours."]}}